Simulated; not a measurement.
{"formula": "SrRhO3", "space_group": "I4/mcm", "property": "magnetic ground state among collinear orders", "method": {"name": "r²SCAN", "program": "dft", "known_error": "On oxides and halides that come out as metals without a U in our tests, it told rightly whether a magnet has a net moment or is an antiferromagnet in 25 of 44, and gave moments to 32 of 38 that have no magnetic order. Its competing phases and elements may have used any of our builds. Put on one zero, their energies agreed within 0.13 meV per atom in nine of ten, but about one magnetic run in fifty ended in another state."}, "notes": ["The moments are spins alone, and a site's is that within a sphere whose radius is about 0.4 of its atom's shortest bond. That holds only a third to three quarters of a 4d or 5d ion's spin.", "A label such as O1 counts that element's sites, in the structure's order.", "Without a U, r²SCAN can turn an insulating oxide or halide with moments into a metal.", "r²SCAN can give a metal moments that are too large, or that the real one lacks, and can choose the wrong order."], "caution": "Some of these results are doubtful; see the notes after them.", "structure": {"cell": {"a": 5.528, "c": 7.928}, "sites": [["Sr", "4b", 0, 0.5, 0.25], ["Rh", "4c", 0, 0, 0], ["O", "4a", 0, 0, 0.25], ["O", "8h", 0.1938, 0.6938, 0]], "relaxed_in": "r²SCAN", "starting_structure": "a calculated one from the Materials Project"}, "values": {"magnetic_order": "ferromagnetic", "kind_of_order_is_decided_in_this_method": true, "net_moment_μB_per_formula_unit": 1.01, "magnetisation_T": 0.2, "site_moments_μB": {"Rh": 0.53, "O1": 0.19, "O2": 0.08}, "spin_polarisation_at_fermi_level_percent": -94, "list_of_orders": [{"order": "parallel spins", "energy_meV_per_magnetic_atom": 0}, {"order": "spins opposed in half of the Rh–Rh pairs at 3.91 Å, none at 3.96 Å and all at 5.53 Å", "energy_meV_per_magnetic_atom": 13.3}, {"order": "spins opposed in half of the Rh–Rh pairs at 3.91 Å, none at 3.96 Å and half at 5.53 Å", "energy_meV_per_magnetic_atom": 21}, {"order": "spins opposed in all of the Rh–Rh pairs at 3.91 Å, none at 3.96 Å and none at 5.53 Å", "energy_meV_per_magnetic_atom": 40}]}, "ground_state": {"method": "r²SCAN", "program": "dft", "energy_above_hull_meV_per_atom": 33}, "notes_on_the_results": {"notes": ["By their coarse meshes of k-points, the list's energies can be several meV off.", "The polarisation is averaged over about 0.1 eV, and is negative since it favours the minority spin.", "The crystal lies 33 meV per atom above another structure of this formula, one built by analogy with a form of CaRhO₃, in space group Cmcm.", "The pairs that O bridges at over 140° are Rh–O–Rh at 3.91 Å (155°) and 3.96 Å (180°).", "This is the lowest state found from nine collinear starts. The list's distances and energies, per Rh, are from rougher runs with fewer k-points, on the structure relaxed from parallel spins. With the two compared states relaxed and with the full k-points, the best other state lies 16.5 meV per Rh higher. The list leaves out further states, from +46 up.", "The Rh ions lie on a symmetry axis and, by a rough count from the net moment, may have their d level partly filled, and no run started from a Jahn–Teller distortion that alternates from ion to ion. So r²SCAN could have missed a gap that needs such a distortion, or an order of the orbitals or charges.", "The ground state leaves out spin–orbit coupling, which is strong on Rh, and can change or remove the moments, and with them the order and any gap."]}}